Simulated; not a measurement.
{"material": "amorphous SiO₂/largely crystalline HfO₂ with an oxide layer of 75% Sn and 25% Nb", "family": "dipole layers between amorphous silica and largely crystalline hafnia", "design": {"dopant": "Sn", "codopant": "Nb", "share": 25}, "added_cations_1e14_per_cm2": {"Nb": 1.81, "Sn": 5.44}, "method": "Learned potentials made this structure. NEP89 quenched the two films, and PET-MAD relaxed them, and then, with every mass set to 25 u, melted the middle of the stack at 5000 K, held it at 3200 K for 4.5 ps, cooled it to 1400 K in 9 ps and then to 100 K, and relaxed it. r²SCAN at 500 eV (PAW, Γ point, dipole correction) then relaxed it for up to 12 steps, towards 0.12 eV/Å. Atoms tagged 0 stayed where the potentials put them, and those tagged 2 moved as one body. The undoped stacks' and crystalline oxides' values were calculated beforehand in the DFT code, with the same PAW files. A threshold shift is the vacuum step of a blank, which is the same stack with a layer of HfO₂, less this stack's.", "check_against_measurements": "This method missed its check: for six elements, differences between mean shifts were 0.32 V off, where 0.25 was allowed and predicting no change gives 0.44. That supports a large change's direction, and not its size. The other quantities are unchecked. No measured shift was compared for Nb. No measured shift was compared for Sn.", "limits": "There is no silicon channel, gate metal or fixed charge, and the layer was put at the interface by hand. The potentials have no explicit long-range electrostatics. PET-MAD's energies favour large dipoles more than r²SCAN's do, so it probably exaggerates differences between layers. The slab's free faces can set its gap. The melt's height is fixed by an assumed volume for each oxide, which the added thickness mostly repeats.", "note": "This is one small glass. Its step scatters from glass to glass by 0.6 to 1.2 V, depending on the layer, so only the mean of many is a prediction. A state's shares are as the DFT code divides it among the atoms, and another division would give other shares.", "zero_of_the_shifts": "The blank only adds HfO₂ to HfO₂, which should shift nothing, yet its vacuum step lies 0.26 ± 0.05 V from that of the stack with no layer, for an unknown cause. So the zero of these shifts is unsure by about that much, and those from the blank were mostly more negative than the measured ones. This layer's mean shift is negative from the blank and positive from the stack with no layer, so the calculation doesn't show which way it moves a threshold.", "threshold_shift_of_all_cells_V": {"mean": -0.129, "standard_error": 0.076, "cells": 112, "mean_from_the_stack_with_no_layer": 0.129}, "r2SCAN": {"vacuum_step_hafnia_less_silica_eV": -2.099, "slab_gap_eV": 3.21, "highest_filled_state_shares": {"Si": 0.02, "O": 0.96, "Hf": 0.0, "Sn": 0.01, "Nb": 0.01}, "lowest_empty_state_shares": {"Si": 0.0, "O": 0.36, "Hf": 0.07, "Sn": 0.08, "Nb": 0.48}, "threshold_shift_V": 0.726, "largest_force_left_eV_per_angstrom": 0.116, "dopants": {"Nb": {"effective_coordination_number": 5.6, "oxygen_bond_angstrom": 1.991, "share_of_its_oxygens_on_Si": 0.15, "share_of_its_oxygens_on_Hf": 0.92}, "Sn": {"effective_coordination_number": 4.9, "oxygen_bond_angstrom": 2.019, "share_of_its_oxygens_on_Si": 0.3, "share_of_its_oxygens_on_Hf": 0.7}}, "Si_O_Si_bridges": 42, "oxygens_on_one_Si": 12, "O_O_bonds": 0}, "structure_from_the_learned_potentials": {"cell_angstrom": [10.5, 10.5, 29.0], "elements": "Si Si Si O Si O Si O O O O Si Si Si Si O O Si O Si Si O O Si O Si O O Si O O Si O Si O Si Si O Si Si Si O O O O O O O O Si O O O O Si O O O O O O O O O O O O O O O O O O Hf Hf O O O O O O O O O Hf O O O O O O O O Hf O O O Hf O Hf O O Hf O Hf Hf Hf O O O Hf O O Hf Hf O O Hf O O Hf Hf O O O Hf Hf O O Hf Hf O Hf O O O O Hf Hf O O Hf O O O O O Sn O Nb O O O O Sn Sn Sn O O O Sn Sn O O Nb O O O O", "tags": "1011110001110111010111011010011010000100011100000101010010010000010101112111121121112221222121112212112211222222221122221121211112112121121212211111111111111111111111111", "positions_angstrom": [[3.088, 5.5, 11.06], [4.583, 10.281, 5.989], [5.86, 5.782, 10.959], [10.394, 9.079, 9.904], [8.378, 8.618, 14.153], [8.492, 3.986, 9.909], [7.96, 3.932, 8.375], [3.571, 0.845, 5.231], [2.392, 4.998, 7.493], [2.708, 10.31, 12.072], [5.9, 6.671, 9.592], [8.638, 6.575, 11.915], [2.43, 1.911, 5.748], [3.833, 0.372, 11.072], [4.662, 3.108, 10.324], [3.026, 0.642, 9.687], [4.439, 0.126, 7.592], [1.411, 0.472, 12.797], [9.932, 1.533, 7.247], [9.394, 3.803, 11.236], [9.559, 10.237, 10.708], [1.958, 5.525, 12.194], [4.771, 2.489, 8.77], [1.746, 9.273, 15.392], [5.876, 4.154, 10.628], [3.667, 1.329, 8.394], [3.016, 6.361, 9.677], [2.744, 3.464, 5.32], [8.448, 7.494, 6.546], [7.293, 2.925, 14.588], [1.793, 5.304, 20.041], [3.612, 7.319, 6.276], [1.947, 6.702, 17.908], [7.721, 10.218, 5.807], [0.664, 5.128, 5.627], [2.115, 6.365, 8.325], [6.062, 6.389, 8.015], [8.747, 2.595, 12.101], [2.249, 4.91, 5.868], [8.604, 1.15, 8.101], [9.87, 1.815, 5.644], [3.3, 3.947, 10.561], [8.196, 9.622, 11.34], [9.002, 6.998, 10.4], [9.361, 3.34, 5.306], [0.924, 1.578, 5.179], [7.606, 2.42, 7.916], [9.434, 7.773, 7.824], [8.337, 8.736, 5.505], [10.013, 7.614, 9.306], [4.711, 6.505, 7.154], [4.562, 1.835, 11.36], [7.852, 10.403, 7.42], [0.05, 0.339, 11.866], [9.651, 4.77, 6.05], [9.295, 4.494, 7.622], [0.673, 6.536, 9.031], [6.132, 10.405, 5.462], [3.072, 6.178, 5.22], [9.329, 5.146, 12.195], [4.128, 8.732, 5.69], [7.008, 7.414, 7.24], [8.808, 6.131, 5.715], [6.715, 4.896, 8.004], [2.352, 7.602, 7.286], [9.593, 3.598, 18.179], [8.712, 0.802, 5.064], [3.311, 9.542, 15.673], [2.51, 1.845, 7.375], [9.083, 0.863, 9.616], [1.116, 10.14, 14.157], [0.455, 3.487, 11.186], [8.582, 1.661, 23.863], [2.498, 6.214, 15.819], [8.464, 0.035, 19.852], [5.068, 10.278, 13.82], [6.285, 1.055, 16.351], [8.552, 3.412, 21.908], [9.062, 1.487, 15.957], [2.142, 4.485, 14.808], [0.897, 8.647, 23.936], [4.37, 8.626, 20.292], [9.374, 10.033, 18.086], [1.802, 3.779, 18.145], [4.706, 5.149, 22.392], [8.585, 8.654, 23.872], [8.549, 10.4, 21.916], [0.384, 5.082, 16.592], [5.826, 3.403, 22.096], [3.336, 1.654, 23.874], [8.555, 6.911, 21.907], [4.396, 10.394, 18.357], [0.582, 6.906, 22.107], [5.733, 1.57, 18.47], [4.47, 1.665, 20.292], [4.026, 4.944, 16.847], [3.338, 8.644, 23.863], [7.296, 6.902, 23.489], [1.896, 1.51, 19.828], [9.962, 5.158, 22.394], [4.044, 2.693, 18.092], [7.181, 5.481, 19.381], [7.29, 3.407, 23.489], [3.303, 6.883, 21.914], [8.467, 6.937, 19.868], [3.085, 10.471, 19.877], [9.962, 8.652, 22.405], [3.296, 10.406, 21.918], [3.297, 3.394, 21.909], [3.336, 5.14, 23.869], [9.962, 1.655, 22.401], [0.895, 1.655, 23.931], [0.892, 5.155, 23.926], [7.293, 10.404, 23.497], [8.062, 10.26, 16.509], [9.738, 8.737, 20.274], [0.574, 3.405, 22.11], [2.047, 10.401, 23.506], [6.146, 8.65, 23.92], [0.575, 10.402, 22.123], [8.302, 3.403, 19.705], [5.63, 8.785, 18.522], [6.141, 5.154, 23.918], [8.462, 10.309, 14.147], [8.582, 5.162, 23.859], [2.902, 3.214, 19.792], [10.363, 3.021, 16.286], [4.141, 2.664, 14.887], [7.163, 8.42, 19.76], [2.045, 6.897, 23.499], [3.098, 6.895, 19.688], [1.48, 2.017, 16.24], [4.705, 1.654, 22.398], [1.954, 8.756, 19.543], [6.143, 1.66, 23.921], [9.576, 1.682, 20.27], [7.018, 10.42, 18.354], [4.714, 8.648, 22.396], [5.652, 1.609, 14.576], [5.821, 10.404, 22.112], [6.177, 8.801, 16.557], [2.046, 3.401, 23.497], [5.828, 6.899, 22.098], [4.344, 4.975, 20.058], [6.645, 3.401, 18.171], [9.648, 5.114, 20.225], [7.137, 1.722, 19.967], [3.039, 3.204, 16.377], [6.769, 8.429, 13.71], [0.493, 5.17, 18.501], [9.843, 6.933, 18.36], [1.459, 7.696, 15.109], [5.044, 9.797, 10.957], [10.111, 3.205, 14.243], [5.438, 5.009, 18.337], [4.946, 8.645, 14.988], [0.366, 8.655, 18.318], [8.682, 8.46, 15.718], [7.04, 6.292, 11.919], [4.162, 6.886, 14.993], [1.252, 3.842, 13.033], [6.483, 9.939, 12.277], [6.826, 1.289, 12.883], [9.105, 7.625, 13.088], [8.569, 1.903, 13.831], [1.85, 1.979, 13.111], [4.748, 6.956, 18.377], [4.474, 6.038, 11.734], [1.005, 9.648, 16.778]]}, "structure_after_r2SCAN": {"cell_angstrom": [10.5, 10.5, 29.0], "elements": "Si Si Si O Si O Si O O O O Si Si Si Si O O Si O Si Si O O Si O Si O O Si O O Si O Si O Si Si O Si Si Si O O O O O O O O Si O O O O Si O O O O O O O O O O O O O O O O O O Hf Hf O O O O O O O O O Hf O O O O O O O O Hf O O O Hf O Hf O O Hf O Hf Hf Hf O O O Hf O O Hf Hf O O Hf O O Hf Hf O O O Hf Hf O O Hf Hf O Hf O O O O Hf Hf O O Hf O O O O O Sn O Nb O O O O Sn Sn Sn O O O Sn Sn O O Nb O O O O", "tags": "1011110001110111010111011010011010000100011100000101010010010000010101112111121121112221222121112212112211222222221122221121211112112121121212211111111111111111111111111", "positions_angstrom": [[3.079, 5.504, 11.035], [4.583, 10.281, 5.989], [5.844, 5.729, 10.948], [10.403, 9.043, 9.898], [8.225, 8.534, 14.028], [8.434, 4.037, 9.907], [7.96, 3.932, 8.375], [3.571, 0.845, 5.231], [2.392, 4.998, 7.493], [2.629, 10.271, 12.048], [5.893, 6.648, 9.602], [8.637, 6.493, 11.867], [2.43, 1.911, 5.748], [3.76, 0.346, 11.051], [4.624, 3.082, 10.325], [2.973, 0.659, 9.67], [4.439, 0.126, 7.592], [1.329, 0.471, 12.741], [9.932, 1.533, 7.247], [9.387, 3.768, 11.158], [9.53, 10.194, 10.654], [1.916, 5.524, 12.141], [4.771, 2.489, 8.77], [1.622, 9.332, 15.325], [5.846, 4.104, 10.645], [3.667, 1.329, 8.394], [3.027, 6.377, 9.667], [2.744, 3.464, 5.32], [8.448, 7.494, 6.546], [7.21, 2.907, 14.405], [1.494, 5.162, 19.746], [3.612, 7.319, 6.276], [1.652, 6.652, 17.686], [7.721, 10.218, 5.807], [0.664, 5.128, 5.627], [2.115, 6.365, 8.325], [6.062, 6.389, 8.015], [8.744, 2.54, 11.972], [2.249, 4.91, 5.868], [8.604, 1.15, 8.101], [9.87, 1.815, 5.644], [3.276, 3.946, 10.55], [8.152, 9.544, 11.212], [8.993, 6.943, 10.366], [9.361, 3.34, 5.306], [0.924, 1.578, 5.179], [7.606, 2.42, 7.916], [9.434, 7.773, 7.824], [8.337, 8.736, 5.505], [10.014, 7.583, 9.294], [4.711, 6.505, 7.154], [4.486, 1.812, 11.374], [7.852, 10.403, 7.42], [-0.037, 0.32, 11.836], [9.651, 4.77, 6.05], [9.295, 4.494, 7.622], [0.674, 6.509, 9.032], [6.132, 10.405, 5.462], [3.072, 6.178, 5.22], [9.377, 5.085, 12.168], [4.128, 8.732, 5.69], [7.008, 7.414, 7.24], [8.808, 6.131, 5.715], [6.715, 4.896, 8.004], [2.352, 7.602, 7.286], [9.304, 3.486, 17.978], [8.712, 0.802, 5.064], [3.205, 9.586, 15.45], [2.51, 1.845, 7.375], [9.078, 0.855, 9.606], [0.959, 10.193, 14.114], [0.443, 3.466, 11.032], [8.224, 1.572, 23.598], [2.315, 6.226, 15.649], [8.162, -0.044, 19.598], [5.019, 10.284, 13.629], [6.058, 1.047, 16.102], [8.194, 3.323, 21.644], [8.909, 1.404, 15.791], [1.915, 4.482, 14.688], [0.54, 8.558, 23.672], [4.061, 8.556, 20.028], [9.12, 9.946, 17.849], [1.432, 3.646, 17.81], [4.348, 5.06, 22.128], [8.228, 8.564, 23.608], [8.191, 10.311, 21.652], [-0.017, 5.011, 16.366], [5.468, 3.313, 21.832], [2.978, 1.564, 23.61], [8.197, 6.822, 21.642], [4.104, 10.323, 18.112], [0.224, 6.816, 21.843], [5.432, 1.496, 18.234], [4.13, 1.579, 20.03], [3.764, 4.907, 16.656], [2.98, 8.555, 23.598], [6.938, 6.813, 23.224], [1.573, 1.436, 19.557], [9.604, 5.068, 22.129], [3.753, 2.634, 17.839], [6.876, 5.418, 19.129], [6.933, 3.318, 23.224], [2.945, 6.794, 21.65], [8.157, 6.871, 19.612], [2.748, 10.381, 19.597], [9.604, 8.563, 22.141], [2.939, 10.317, 21.653], [2.94, 3.304, 21.644], [2.978, 5.051, 23.604], [9.605, 1.566, 22.136], [0.537, 1.566, 23.666], [0.535, 5.066, 23.662], [6.936, 10.315, 23.232], [7.806, 10.213, 16.293], [9.417, 8.65, 20.024], [0.216, 3.316, 21.846], [1.689, 10.311, 23.242], [5.789, 8.561, 23.656], [0.218, 10.313, 21.858], [7.977, 3.32, 19.459], [5.335, 8.722, 18.268], [5.783, 5.064, 23.654], [8.277, 10.222, 13.987], [8.225, 5.072, 23.595], [2.56, 3.134, 19.503], [10.27, 2.884, 16.151], [4.07, 2.799, 14.607], [6.859, 8.349, 19.497], [1.688, 6.808, 23.235], [2.792, 6.803, 19.446], [1.393, 1.873, 15.938], [4.348, 1.565, 22.134], [1.618, 8.628, 19.412], [5.786, 1.571, 23.657], [9.258, 1.594, 20.009], [6.729, 10.362, 18.112], [4.356, 8.559, 22.132], [5.538, 1.666, 14.312], [5.463, 10.314, 21.848], [5.961, 8.749, 16.325], [1.688, 3.312, 23.233], [5.47, 6.81, 21.833], [4.044, 4.901, 19.818], [6.338, 3.336, 17.964], [9.318, 5.042, 19.974], [6.817, 1.635, 19.739], [2.866, 3.151, 16.077], [6.636, 8.336, 13.514], [0.137, 5.078, 18.239], [9.555, 6.862, 18.116], [1.272, 7.762, 15.062], [4.968, 9.777, 10.864], [10.028, 3.103, 14.124], [5.16, 4.959, 18.113], [4.781, 8.633, 14.727], [0.098, 8.566, 18.095], [8.494, 8.402, 15.601], [7.059, 6.159, 11.898], [3.96, 6.892, 14.814], [1.157, 3.823, 12.888], [6.454, 9.91, 12.122], [6.788, 1.274, 12.664], [9.05, 7.563, 13.032], [8.484, 1.848, 13.687], [1.806, 1.979, 12.975], [4.452, 6.896, 18.133], [4.465, 6.019, 11.733], [1.023, 9.679, 16.802]]}, "run_times": ["melt and quench of 2 cells with the learned potential PET-MAD, 64 runs (169 atoms): 3,264 to 5,570 s each on 4 vCPUs (AMD EPYC, Intel Xeon).", "r²SCAN relaxation, 126 runs (169 atoms): 157 to 1,310 s each on 16 vCPUs (AMD EPYC, Intel Xeon).", "HSE06 single point, 3 runs (169 atoms): 434 to 859 s each on 16 vCPUs (AMD EPYC, Intel Xeon)."]}